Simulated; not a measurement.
{"material": "amorphous Ti₀.₉Mg₀.₁O₁.₉ on InP", "family": "amorphous insulators on silicon, germanium and other cubic channels", "design": {"channel": "InP", "host": "Ti", "guest": "Mg", "share": 0.1, "nitrogen": 0}, "what": "one periodic stack of amorphous Ti₀.₉Mg₀.₁O₁.₉ and InP(001), with two interfaces", "formula": "In48Mg5Ti45O107P40", "method": "A stack is periodic, with two abrupt interfaces on InP(001), and has no native oxide, interlayer, hydrogen or fixed charge. Both of the channel's faces end in In. The insulator has just enough extra anions to take the electrons of the faces' cut bonds. The insulator was melted and quenched between the faces by the learned potential PET-MAD, with every mass set to 25 u, under restraints that keep the channel whole, its back bonds free of anions, the anions apart and the film unpolarised. Then r²SCAN relaxed it for up to about eight steps at one k-point, with the channel's inner planes held, and lined up the two sides by the potentials at their atoms. The insulator's edges are medians over 6 cells of the glass alone, which PET-MAD quenched and r²SCAN relaxed. They are from PBE0 with 1/ε∞ of exact exchange, in one snapshot of PET-MAD's zero-point and 300 K vibrations. The channel's edges are HSE06's at r²SCAN's lattice, with the valence edge raised as spin–orbit coupling raises r²SCAN's. The code is our DFT code, but for the channel's lattice and spin–orbit shift and the glass's ε∞, which are VASP's.", "check_against_measurements": {"summary": "This method failed its check, against internal photoemission from one group on 12 channels and photoemission from seven groups on silicon. Between channels, a change in the insulator's conduction edge over the channel's valence edge was 0.68 eV off (root mean square), where 0.5 was allowed and predicting no change gives 0.70. A change of insulator was 0.69 eV off for electrons, against 0.64, and 0.87 for holes, against 0.92. Without silica, both were about twice as far off as predicting no change. Against internal photoemission, the conduction edges of insulators other than silica lay 0.5 eV too low on silicon, on average, and 0.5 eV too high on germanium. Barriers for holes were 0.7 eV too high on average, and Al₂O₃'s and HfO₂'s on silicon 0.9 to 2.3 eV too high. Nine of the alloy channels weren't compared, SiGe among them. The channel's gap, which the barrier for electrons subtracts, is unchecked, as are the density, the permittivity and the bonds.", "properties": {}}, "caveats": ["The potential feels no long-range field, and it sets where the ions near the interface end up, and so the interface's dipole. Melting eight pairs again in r²SCAN moved their mean barriers by up to 0.7 eV, and the standard errors leave that out.", "A stack has a gap if r²SCAN gives it over 0.3 eV at its one k-point. The others are averaged in, and the mean is unsound if they are the majority.", "By our own rule, a cell is partly crystallised if its cations' strongest Bragg peak is over half a perfect crystal's. Glassy ones have 0.15 to 0.4 of it, and some lie between.", "The hybrid's gaps of these glasses can miss those of real films by about 2 eV either way. Silica's is 9.9 eV against a measured 8.9 (Afanas'ev and Stesmans, 2000)."], "this_stack": {"electron_barrier_ev": 1.234, "hole_barrier_ev": 2.086, "r2scan_gap_at_one_k_point_ev": 1.834}, "mean_of_all_stacks": {"electron_barrier_ev": 1.153, "hole_barrier_ev": 2.168, "percent_with_a_gap": 100.0}, "partly_crystallised": false, "strongest_bragg_peak_of_the_cations": 0.237, "mean_atom_of_the_channel_faces": {"bonds_to_insulator_anions": 2.562, "bonds_to_insulator_cations": 0.438, "bonds_along_the_face": 0.0, "share_with_under_four_bonds": 0.0}, "largest_force_left_ev_angstrom": 0.052, "quench_ps": 14.7, "structure_from_learned_potential": {"lattice_angstrom": [[11.81, 0.0, 0.0], [0.0, 11.81, 0.0], [0.0, 0.0, 31.909]], "sites_fractional": [["In", 0.0004, 0.9884, 0.4491], ["In", 0.2478, 0.2311, 0.456], ["In", 0.9956, 0.4726, 0.4609], ["In", 0.2445, 0.7946, 0.4839], ["In", 0.5103, 0.9953, 0.4639], ["In", 0.7334, 0.2438, 0.4653], ["In", 0.4604, 0.4768, 0.4634], ["In", 0.7682, 0.7586, 0.4616], ["P", 0.1275, 0.3676, 0.4126], ["P", 0.384, 0.1129, 0.4148], ["P", 0.1383, 0.8604, 0.4139], ["P", 0.3597, 0.6335, 0.4232], ["P", 0.616, 0.3769, 0.42], ["P", 0.8621, 0.1251, 0.4163], ["P", 0.6277, 0.8667, 0.4171], ["P", 0.8817, 0.6176, 0.4181], ["In", 0.9948, 0.2455, 0.37], ["In", 0.2502, 0.9975, 0.3692], ["In", 0.0008, 0.7443, 0.3701], ["In", 0.252, 0.5058, 0.3716], ["In", 0.5005, 0.2495, 0.3704], ["In", 0.7442, 0.9967, 0.3697], ["In", 0.4924, 0.7406, 0.3729], ["In", 0.7472, 0.4988, 0.3719], ["P", 0.125, 0.125, 0.3238], ["P", 0.375, 0.375, 0.3238], ["P", 0.125, 0.625, 0.3238], ["P", 0.375, 0.875, 0.3238], ["P", 0.625, 0.125, 0.3238], ["P", 0.875, 0.375, 0.3238], ["P", 0.625, 0.625, 0.3238], ["P", 0.875, 0.875, 0.3238], ["In", 0.0, 0.0, 0.2776], ["In", 0.25, 0.25, 0.2776], ["In", 0.0, 0.5, 0.2776], ["In", 0.25, 0.75, 0.2776], ["In", 0.5, 0.0, 0.2776], ["In", 0.75, 0.25, 0.2776], ["In", 0.5, 0.5, 0.2776], ["In", 0.75, 0.75, 0.2776], ["P", 0.125, 0.375, 0.2313], ["P", 0.375, 0.125, 0.2313], ["P", 0.125, 0.875, 0.2313], ["P", 0.375, 0.625, 0.2313], ["P", 0.625, 0.375, 0.2313], ["P", 0.875, 0.125, 0.2313], ["P", 0.625, 0.875, 0.2313], ["P", 0.875, 0.625, 0.2313], ["In", 0.0, 0.25, 0.1851], ["In", 0.25, 0.0, 0.1851], ["In", 0.0, 0.75, 0.1851], ["In", 0.25, 0.5, 0.1851], ["In", 0.5, 0.25, 0.1851], ["In", 0.75, 0.0, 0.1851], ["In", 0.5, 0.75, 0.1851], ["In", 0.75, 0.5, 0.1851], ["P", 0.125, 0.125, 0.1388], ["P", 0.375, 0.375, 0.1388], ["P", 0.125, 0.625, 0.1388], ["P", 0.375, 0.875, 0.1388], ["P", 0.625, 0.125, 0.1388], ["P", 0.875, 0.375, 0.1388], ["P", 0.625, 0.625, 0.1388], ["P", 0.875, 0.875, 0.1388], ["In", 0.9995, 0.0004, 0.0942], ["In", 0.25, 0.253, 0.0916], ["In", 0.0086, 0.4933, 0.0907], ["In", 0.2542, 0.7455, 0.0939], ["In", 0.502, 0.9979, 0.0905], ["In", 0.7496, 0.2491, 0.0931], ["In", 0.5036, 0.4958, 0.092], ["In", 0.7476, 0.7505, 0.0928], ["P", 0.1334, 0.3712, 0.0386], ["P", 0.3775, 0.1299, 0.0465], ["P", 0.1258, 0.8728, 0.0513], ["P", 0.3686, 0.6132, 0.047], ["P", 0.6256, 0.368, 0.0467], ["P", 0.8742, 0.1208, 0.0483], ["P", 0.6222, 0.8635, 0.0422], ["P", 0.8743, 0.6219, 0.0493], ["In", 0.9802, 0.252, 0.9995], ["In", 0.233, 0.0113, 0.0077], ["In", 0.0082, 0.7418, 0.0081], ["In", 0.289, 0.4722, 0.9919], ["In", 0.5075, 0.239, 0.9955], ["In", 0.7622, 0.9888, 0.0021], ["In", 0.47, 0.7507, 0.0002], ["In", 0.7589, 0.4883, 0.0046], ["O", 0.9879, 0.3484, 0.8296], ["O", 0.5976, 0.1331, 0.5958], ["O", 0.8728, 0.5523, 0.6397], ["O", 0.6427, 0.3077, 0.748], ["Ti", 0.0522, 0.1229, 0.9227], ["Ti", 0.3827, 0.9254, 0.9299], ["O", 0.8151, 0.474, 0.8764], ["O", 0.7222, 0.2842, 0.6303], ["Mg", 0.9183, 0.3945, 0.921], ["O", 0.6154, 0.1198, 0.4899], ["O", 0.8525, 0.9975, 0.6465], ["O", 0.6495, 0.6314, 0.8633], ["O", 0.5817, 0.0157, 0.7782], ["O", 0.3479, 0.2756, 0.875], ["O", 0.9506, 0.3381, 0.5865], ["Ti", 0.6669, 0.0958, 0.5487], ["O", 0.4675, 0.1585, 0.7251], ["O", 0.5333, 0.4828, 0.7214], ["Ti", 0.6235, 0.0571, 0.9277], ["O", 0.7395, 0.2427, 0.5339], ["O", 0.6749, 0.5532, 0.9488], ["O", 0.495, 0.5075, 0.526], ["Ti", 0.293, 0.1268, 0.5896], ["Ti", 0.76, 0.6139, 0.9066], ["O", 0.4545, 0.7193, 0.7667], ["Ti", 0.3343, 0.6574, 0.9019], ["O", 0.256, 0.8693, 0.644], ["Ti", 0.0646, 0.2786, 0.6183], ["O", 0.4437, 0.652, 0.9438], ["O", 0.0826, 0.4758, 0.5165], ["Ti", 0.987, 0.8102, 0.5307], ["O", 0.1382, 0.4114, 0.7521], ["O", 0.902, 0.8586, 0.9777], ["O", 0.9479, 0.2297, 0.9286], ["O", 0.4336, 0.9367, 0.6972], ["O", 0.3508, 0.8727, 0.9844], ["O", 0.6031, 0.948, 0.5382], ["O", 0.4513, 0.1718, 0.8226], ["O", 0.8708, 0.3724, 0.4893], ["O", 0.7594, 0.9795, 0.9348], ["O", 0.0898, 0.6074, 0.5965], ["O", 0.9839, 0.8948, 0.5792], ["Ti", 0.7346, 0.1231, 0.6387], ["O", 0.4855, 0.1825, 0.9307], ["Ti", 0.4662, 0.4979, 0.6697], ["O", 0.3912, 0.3458, 0.7692], ["O", 0.4461, 0.5832, 0.6165], ["O", 0.5682, 0.8943, 0.8529], ["O", 0.504, 0.8666, 0.6187], ["O", 0.0827, 0.5748, 0.6882], ["O", 0.3709, 0.9214, 0.7985], ["O", 0.2955, 0.8131, 0.9027], ["Ti", 0.1718, 0.4574, 0.6989], ["O", 0.2793, 0.4814, 0.5641], ["O", 0.6454, 0.7413, 0.7961], ["Mg", 0.6666, 0.4554, 0.8432], ["O", 0.4433, 0.3971, 0.977], ["O", 0.1175, 0.6455, 0.9689], ["O", 0.0659, 0.4622, 0.9057], ["Ti", 0.2031, 0.3908, 0.8913], ["O", 0.7942, 0.0678, 0.581], ["O", 0.6445, 0.1236, 0.9803], ["O", 0.4148, 0.2713, 0.5765], ["O", 0.3022, 0.0564, 0.9491], ["O", 0.881, 0.3889, 0.9799], ["O", 0.7836, 0.775, 0.8948], ["Ti", 0.4065, 0.589, 0.5578], ["Ti", 0.0055, 0.63, 0.6437], ["O", 0.1204, 0.9225, 0.5101], ["O", 0.4737, 0.3397, 0.6683], ["Ti", 0.1405, 0.6558, 0.8212], ["O", 0.5668, 0.381, 0.8837], ["O", 0.829, 0.1757, 0.6906], ["O", 0.6948, 0.6701, 0.5092], ["Ti", 0.1415, 0.8589, 0.6823], ["Ti", 0.4963, 0.3081, 0.7287], ["O", 0.8716, 0.9695, 0.7339], ["O", 0.3803, 0.9943, 0.5781], ["O", 0.4164, 0.6371, 0.8562], ["Ti", 0.75, 0.9814, 0.7696], ["O", 0.7659, 0.4763, 0.5655], ["Ti", 0.9055, 0.4729, 0.8267], ["Ti", 0.3818, 0.9532, 0.6423], ["Ti", 0.5948, 0.7433, 0.7315], ["O", 0.902, 0.6059, 0.932], ["O", 0.1663, 0.0549, 0.8818], ["O", 0.6291, 0.4931, 0.6443], ["O", 0.6861, 0.7034, 0.6024], ["O", 0.534, 0.6975, 0.6805], ["O", 0.1969, 0.2743, 0.5892], ["O", 0.8943, 0.6973, 0.5505], ["Mg", 0.5445, 0.2804, 0.6169], ["O", 0.3978, 0.8885, 0.5001], ["O", 0.0801, 0.9931, 0.6932], ["O", 0.7848, 0.4459, 0.7925], ["Ti", 0.8061, 0.2538, 0.7394], ["Ti", 0.5458, 0.7149, 0.6222], ["O", 0.3895, 0.0237, 0.8781], ["O", 0.169, 0.8079, 0.8186], ["O", 0.2139, 0.3922, 0.8346], ["Ti", 0.1525, 0.5821, 0.5454], ["Ti", 0.1268, 0.0736, 0.5253], ["O", 0.0249, 0.7773, 0.661], ["O", 0.2512, 0.6348, 0.7855], ["Ti", 0.3062, 0.332, 0.5463], ["O", 0.3417, 0.3581, 0.4888], ["O", 0.6557, 0.8831, 0.727], ["Ti", 0.6916, 0.8116, 0.845], ["O", 0.2226, 0.8144, 0.7298], ["Ti", 0.9326, 0.0455, 0.6905], ["O", 0.2609, 0.1736, 0.5249], ["Ti", 0.5147, 0.2365, 0.8781], ["Ti", 0.4765, 0.0044, 0.8234], ["Ti", 0.8423, 0.3552, 0.5458], ["O", 0.7856, 0.911, 0.8185], ["O", 0.1091, 0.1224, 0.469], ["O", 0.3165, 0.4987, 0.685], ["O", 0.9836, 0.1113, 0.5421], ["O", 0.6307, 0.0724, 0.6744], ["Ti", 0.8934, 0.8767, 0.9211], ["O", 0.7032, 0.6292, 0.7312], ["Ti", 0.5268, 0.6441, 0.8141], ["Ti", 0.473, 0.8848, 0.5539], ["O", 0.1798, 0.6337, 0.8769], ["Mg", 0.5149, 0.4888, 0.9325], ["O", 0.1629, 0.0507, 0.5833], ["O", 0.7844, 0.4119, 0.7053], ["O", 0.0239, 0.7829, 0.9034], ["O", 0.4858, 0.7293, 0.5614], ["Mg", 0.1443, 0.8839, 0.8749], ["O", 0.2953, 0.4937, 0.9227], ["O", 0.9581, 0.2592, 0.7534], ["O", 0.3345, 0.1036, 0.6432], ["Ti", 0.54, 0.0249, 0.7189], ["O", 0.086, 0.0973, 0.9778], ["O", 0.5729, 0.511, 0.7972], ["O", 0.292, 0.6656, 0.5279], ["O", 0.1724, 0.2496, 0.9165], ["Ti", 0.0812, 0.3031, 0.7848], ["O", 0.6292, 0.1293, 0.8759], ["O", 0.9701, 0.9974, 0.9027], ["Ti", 0.2988, 0.7883, 0.776], ["Ti", 0.7634, 0.438, 0.6471], ["O", 0.1989, 0.2012, 0.793], ["O", 0.533, 0.9305, 0.9371], ["Ti", 0.7568, 0.6347, 0.5578], ["O", 0.8984, 0.8668, 0.4867], ["O", 0.1051, 0.3532, 0.6649], ["Ti", 0.0541, 0.6283, 0.9191], ["Ti", 0.6817, 0.4832, 0.7442], ["O", 0.7705, 0.135, 0.7727], ["O", 0.0062, 0.1413, 0.6341], ["Ti", 0.2894, 0.1339, 0.8994], ["Ti", 0.3232, 0.2758, 0.8118], ["O", 0.9927, 0.5966, 0.818], ["Ti", 0.9514, 0.038, 0.5921], ["O", 0.0931, 0.7069, 0.5112]]}, "structure_after_r2scan": {"lattice_angstrom": [[11.81, 0.0, 0.0], [0.0, 11.81, 0.0], [0.0, 0.0, 31.909]], "sites_fractional": [["In", 1.0, 0.995, 0.4495], ["In", 0.249, 0.2394, 0.4561], ["In", 0.9969, 0.4772, 0.4623], ["In", 0.2435, 0.8065, 0.4828], ["In", 0.5133, 0.0029, 0.4636], ["In", 0.7332, 0.2537, 0.466], ["In", 0.4601, 0.4853, 0.4628], ["In", 0.7688, 0.7641, 0.4622], ["P", 0.1264, 0.3732, 0.4128], ["P", 0.3843, 0.1187, 0.4153], ["P", 0.1367, 0.8662, 0.4141], ["P", 0.3581, 0.6398, 0.4229], ["P", 0.6156, 0.3834, 0.4199], ["P", 0.8608, 0.1313, 0.4172], ["P", 0.6275, 0.8702, 0.4174], ["P", 0.8817, 0.6213, 0.4193], ["In", 0.9963, 0.2473, 0.3703], ["In", 0.2526, 0.0005, 0.3694], ["In", 0.0016, 0.7456, 0.3703], ["In", 0.2537, 0.5082, 0.3715], ["In", 0.5028, 0.2523, 0.3704], ["In", 0.7464, 0.9994, 0.3701], ["In", 0.4935, 0.7423, 0.3727], ["In", 0.7494, 0.5014, 0.3719], ["P", 0.125, 0.125, 0.3238], ["P", 0.375, 0.375, 0.3238], ["P", 0.125, 0.625, 0.3238], ["P", 0.375, 0.875, 0.3238], ["P", 0.625, 0.125, 0.3238], ["P", 0.875, 0.375, 0.3238], ["P", 0.625, 0.625, 0.3238], ["P", 0.875, 0.875, 0.3238], ["In", 0.0, 0.0, 0.2776], ["In", 0.25, 0.25, 0.2776], ["In", 0.0, 0.5, 0.2776], ["In", 0.25, 0.75, 0.2776], ["In", 0.5, 0.0, 0.2776], ["In", 0.75, 0.25, 0.2776], ["In", 0.5, 0.5, 0.2776], ["In", 0.75, 0.75, 0.2776], ["P", 0.125, 0.375, 0.2313], ["P", 0.375, 0.125, 0.2313], ["P", 0.125, 0.875, 0.2313], ["P", 0.375, 0.625, 0.2313], ["P", 0.625, 0.375, 0.2313], ["P", 0.875, 0.125, 0.2313], ["P", 0.625, 0.875, 0.2313], ["P", 0.875, 0.625, 0.2313], ["In", 0.0, 0.25, 0.1851], ["In", 0.25, 0.0, 0.1851], ["In", 0.0, 0.75, 0.1851], ["In", 0.25, 0.5, 0.1851], ["In", 0.5, 0.25, 0.1851], ["In", 0.75, 0.0, 0.1851], ["In", 0.5, 0.75, 0.1851], ["In", 0.75, 0.5, 0.1851], ["P", 0.125, 0.125, 0.1388], ["P", 0.375, 0.375, 0.1388], ["P", 0.125, 0.625, 0.1388], ["P", 0.375, 0.875, 0.1388], ["P", 0.625, 0.125, 0.1388], ["P", 0.875, 0.375, 0.1388], ["P", 0.625, 0.625, 0.1388], ["P", 0.875, 0.875, 0.1388], ["In", 0.9949, 0.0041, 0.0935], ["In", 0.2477, 0.2557, 0.0913], ["In", 0.0071, 0.4952, 0.0906], ["In", 0.2525, 0.7473, 0.0934], ["In", 0.5009, 0.9997, 0.0906], ["In", 0.7484, 0.2506, 0.0925], ["In", 0.5016, 0.4972, 0.0911], ["In", 0.7464, 0.7524, 0.0926], ["P", 0.1314, 0.3764, 0.0378], ["P", 0.3789, 0.135, 0.0468], ["P", 0.1225, 0.8758, 0.0513], ["P", 0.3707, 0.6209, 0.046], ["P", 0.6247, 0.3688, 0.0451], ["P", 0.8711, 0.1251, 0.0453], ["P", 0.6236, 0.8688, 0.0413], ["P", 0.873, 0.6241, 0.0486], ["In", 0.9786, 0.2601, 0.9976], ["In", 0.2323, 0.0158, 0.0094], ["In", 0.0043, 0.747, 0.0076], ["In", 0.2865, 0.4822, 0.9919], ["In", 0.5027, 0.2458, 0.9934], ["In", 0.7538, 0.9981, 0.9983], ["In", 0.4719, 0.7606, 0.9985], ["In", 0.7574, 0.4931, 0.0032], ["O", 0.9774, 0.3697, 0.8296], ["O", 0.5933, 0.1469, 0.5974], ["O", 0.8701, 0.5754, 0.6391], ["O", 0.6373, 0.3293, 0.748], ["Ti", 0.0613, 0.1307, 0.9229], ["Ti", 0.3793, 0.9315, 0.9317], ["O", 0.8098, 0.488, 0.8762], ["O", 0.7142, 0.3042, 0.6308], ["Mg", 0.9137, 0.3952, 0.9172], ["O", 0.6188, 0.1272, 0.4897], ["O", 0.8522, 0.0183, 0.6454], ["O", 0.6442, 0.6431, 0.8634], ["O", 0.5777, 0.0295, 0.7785], ["O", 0.3409, 0.2919, 0.871], ["O", 0.9419, 0.357, 0.5874], ["Ti", 0.6625, 0.1116, 0.5495], ["O", 0.4641, 0.1793, 0.7247], ["O", 0.5259, 0.5022, 0.722], ["Ti", 0.6222, 0.044, 0.9203], ["O", 0.7234, 0.2632, 0.5349], ["O", 0.6712, 0.5679, 0.9494], ["O", 0.4964, 0.5223, 0.5251], ["Ti", 0.2874, 0.143, 0.5888], ["Ti", 0.7554, 0.6263, 0.9065], ["O", 0.446, 0.7345, 0.7667], ["Ti", 0.3266, 0.6701, 0.9015], ["O", 0.2528, 0.8867, 0.6445], ["Ti", 0.0598, 0.3011, 0.618], ["O", 0.4374, 0.6629, 0.9423], ["O", 0.0905, 0.4869, 0.5166], ["Ti", 0.9866, 0.8243, 0.5319], ["O", 0.1294, 0.4349, 0.7521], ["O", 0.9003, 0.8642, 0.9756], ["O", 0.9528, 0.2341, 0.9264], ["O", 0.4314, 0.9577, 0.6973], ["O", 0.3446, 0.8777, 0.9855], ["O", 0.5988, 0.9632, 0.5395], ["O", 0.444, 0.1817, 0.8217], ["O", 0.8674, 0.3855, 0.4922], ["O", 0.7623, 0.9845, 0.9293], ["O", 0.094, 0.6218, 0.5978], ["O", 0.9798, 0.9144, 0.5793], ["Ti", 0.7323, 0.1439, 0.6387], ["O", 0.4549, 0.216, 0.9292], ["Ti", 0.4601, 0.5206, 0.6701], ["O", 0.3849, 0.3628, 0.7695], ["O", 0.4462, 0.5991, 0.6159], ["O", 0.589, 0.9336, 0.8592], ["O", 0.4976, 0.8846, 0.6188], ["O", 0.0766, 0.5985, 0.6887], ["O", 0.3732, 0.9333, 0.8029], ["O", 0.2873, 0.8252, 0.9032], ["Ti", 0.1655, 0.481, 0.6989], ["O", 0.2827, 0.4977, 0.5647], ["O", 0.6309, 0.7688, 0.7984], ["Mg", 0.66, 0.4739, 0.8431], ["O", 0.4434, 0.4119, 0.9789], ["O", 0.1149, 0.6525, 0.9679], ["O", 0.0616, 0.4685, 0.9054], ["Ti", 0.2001, 0.4001, 0.8908], ["O", 0.7918, 0.0913, 0.5808], ["O", 0.6281, 0.1184, 0.9717], ["O", 0.4075, 0.2835, 0.5766], ["O", 0.3054, 0.0649, 0.9517], ["O", 0.8738, 0.3916, 0.9759], ["O", 0.7875, 0.7844, 0.8915], ["Ti", 0.4089, 0.6046, 0.5567], ["Ti", 0.0036, 0.6517, 0.6428], ["O", 0.1167, 0.9367, 0.5101], ["O", 0.469, 0.3618, 0.6681], ["Ti", 0.1294, 0.681, 0.8223], ["O", 0.5612, 0.4005, 0.884], ["O", 0.8314, 0.1978, 0.689], ["O", 0.7006, 0.685, 0.5132], ["Ti", 0.1388, 0.8789, 0.683], ["Ti", 0.4913, 0.3301, 0.7286], ["O", 0.8713, 0.9846, 0.7314], ["O", 0.3731, 0.0118, 0.5775], ["O", 0.4079, 0.6579, 0.8548], ["Ti", 0.7485, 0.9946, 0.7665], ["O", 0.7588, 0.4931, 0.5694], ["Ti", 0.8975, 0.4942, 0.826], ["Ti", 0.3774, 0.9724, 0.6428], ["Ti", 0.5841, 0.7626, 0.7315], ["O", 0.8981, 0.6193, 0.9321], ["O", 0.1777, 0.0745, 0.8826], ["O", 0.6292, 0.5188, 0.6471], ["O", 0.6843, 0.7267, 0.6047], ["O", 0.5235, 0.7139, 0.6807], ["O", 0.1894, 0.2929, 0.5878], ["O", 0.8988, 0.7115, 0.5553], ["Mg", 0.5351, 0.2927, 0.6177], ["O", 0.3961, 0.9013, 0.5003], ["O", 0.0806, 0.0156, 0.6917], ["O", 0.7768, 0.4686, 0.7919], ["Ti", 0.8028, 0.2738, 0.7383], ["Ti", 0.542, 0.7335, 0.6222], ["O", 0.4004, 0.0372, 0.8823], ["O", 0.1648, 0.8307, 0.8205], ["O", 0.1979, 0.392, 0.8324], ["Ti", 0.1545, 0.5965, 0.5458], ["Ti", 0.1213, 0.0888, 0.5244], ["O", 0.0229, 0.7992, 0.6604], ["O", 0.2377, 0.6561, 0.7859], ["Ti", 0.3011, 0.3488, 0.5461], ["O", 0.3402, 0.3698, 0.489], ["O", 0.6525, 0.8997, 0.7263], ["Ti", 0.696, 0.8343, 0.8444], ["O", 0.219, 0.8398, 0.7317], ["Ti", 0.9321, 0.0659, 0.6894], ["O", 0.2551, 0.1878, 0.5246], ["Ti", 0.5073, 0.2577, 0.8782], ["Ti", 0.4776, 0.0233, 0.8254], ["Ti", 0.8303, 0.3708, 0.5477], ["O", 0.7912, 0.925, 0.815], ["O", 0.1075, 0.1322, 0.4677], ["O", 0.3108, 0.5217, 0.6855], ["O", 0.9771, 0.1285, 0.5403], ["O", 0.6331, 0.0921, 0.6765], ["Ti", 0.9001, 0.8807, 0.9195], ["O", 0.6926, 0.6516, 0.7333], ["Ti", 0.5209, 0.6609, 0.8146], ["Ti", 0.4679, 0.9014, 0.5541], ["O", 0.1761, 0.6395, 0.8754], ["Mg", 0.5121, 0.5035, 0.9341], ["O", 0.1542, 0.0695, 0.5833], ["O", 0.7808, 0.4321, 0.7053], ["O", 0.0242, 0.7867, 0.9007], ["O", 0.4856, 0.7457, 0.5616], ["Mg", 0.1379, 0.9063, 0.8764], ["O", 0.2909, 0.5029, 0.9215], ["O", 0.9496, 0.2828, 0.755], ["O", 0.3312, 0.1227, 0.6427], ["Ti", 0.5371, 0.0463, 0.7198], ["O", 0.0874, 0.1037, 0.9778], ["O", 0.5666, 0.5284, 0.797], ["O", 0.2925, 0.6793, 0.5272], ["O", 0.18, 0.2648, 0.9207], ["Ti", 0.0784, 0.3258, 0.7857], ["O", 0.6219, 0.1528, 0.8781], ["O", 0.9871, 0.9984, 0.9025], ["Ti", 0.2935, 0.8071, 0.7779], ["Ti", 0.7604, 0.4589, 0.6465], ["O", 0.1897, 0.2159, 0.7867], ["O", 0.53, 0.92, 0.9392], ["Ti", 0.7596, 0.6524, 0.5622], ["O", 0.8974, 0.873, 0.4875], ["O", 0.1017, 0.3768, 0.6644], ["Ti", 0.0504, 0.6327, 0.9185], ["Ti", 0.6761, 0.5023, 0.7438], ["O", 0.7625, 0.1489, 0.7683], ["O", 0.0046, 0.1639, 0.6335], ["Ti", 0.3006, 0.1536, 0.9038], ["Ti", 0.3136, 0.2837, 0.8093], ["O", 0.9826, 0.6199, 0.8188], ["Ti", 0.9517, 0.0582, 0.5914], ["O", 0.093, 0.7203, 0.5128]]}, "definitions": "The barrier for holes is the channel's valence edge less the insulator's, and that for electrons is the insulator's conduction edge less the channel's. By our own rule, the glass's valence edge passes over one filled level for every 20 anions, which in oxides usually puts it 0.2 to 0.7 eV under the highest, and with nitrogen can put it further. Its conduction edge passes over up to as many empty levels that are spread over fewer than ten atoms.", "run_times": ["r²SCAN and HSE06 on the channel's crystal in our DFT code (8 atoms): 28 s on 16 vCPUs (AMD EPYC).", "melt, quench and vibrations of the glass with PET-MAD, 6 runs (107 atoms): 1,479 to 1,655 s each on 4 vCPUs (Intel Xeon).", "r²SCAN relaxation of the glass in our DFT code, 6 runs (107 atoms): 259 to 1,138 s each on 16 vCPUs (Intel Xeon).", "levels of the glass in our DFT code, once with HSE06 and twice with dielectric-dependent PBE0, 6 runs (107 atoms): 349 to 669 s each on 16 vCPUs (AMD EPYC, Intel Xeon).", "melt and quench of the insulator on the channel with PET-MAD, 10 runs (245 atoms): 713 to 1,335 s each on 16 vCPUs (AMD EPYC, Intel Xeon).", "r²SCAN relaxation of the stack in our DFT code, 10 runs (245 atoms): 206 to 483 s each on 16 vCPUs (AMD EPYC, Intel Xeon)."]}